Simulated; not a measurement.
{"material": "amorphous Hf₂Y₂O₇ on GaN", "family": "amorphous insulators on GaN and silicon carbide", "design": {"channel": "GaN", "host": "Y", "guest": "Hf", "share": 0.5, "nitrogen": 0}, "what": "one periodic stack of amorphous Hf₂Y₂O₇ and GaN(0001), with two interfaces", "formula": "Ga120Hf18Y18H18N120O72", "method": "Quenched from the melt with the learned potential PET-MAD, and partly relaxed in r²SCAN with the channel's inner planes held. The barriers use this stack's line-up, HSE06 edges for the channel, and dielectric-dependent PBE0 edges for the vibrating glass. The channel is two mirrored halves, whose backs are capped with hydrogen and face each other across a gap.", "check_against_measurements": {"summary": "Barriers for holes were compared with 18 photoemission values from three groups, mostly of simple oxides on GaN. A change of insulator within one group's values was 0.63 eV off, against 1.03 eV for predicting no change, but among the metal oxides alone it was hardly better than predicting no change. Barriers for electrons failed the same check (1.6 eV off, no better than no change), and oxynitrides, the interface's own dipole and the other properties are unchecked.", "properties": {"barrier for holes": {"bar": "missed, with an error in a change of 0.63 eV, where 0.5 was allowed and predicting no change gives 1.03", "least_change_taken_as_resolved": "0.65 eV"}}, "failed": {"barrier for electrons": "an error in a change of 1.63 eV, against a bar of 0.50 and 1.60 for predicting no change"}}, "known_limit": "Against 12 measured cases on GaN and SiC, ten of this method's conduction edges were within about 0.8 eV, as often high as low. MgO's was about 3 eV too low, and that of an oxide of Al and Ti 1.5 eV too high. So a change in the barrier for electrons between insulators was no better than predicting none.", "caveats": ["By our own rule, a cell is partly crystallised if its cations' strongest Bragg peak is over half a perfect crystal's. Glassy ones have 0.15 to 0.4 of it, and some lie between.", "The hybrid's gaps of these glasses can miss those of real films by about 2 eV either way. Silica's is 9.9 eV against a measured 8.9 (Afanas'ev and Stesmans, 2000), and MgO's barriers on GaN are 2.3 eV for holes and 0.1 for electrons, against a measured 1.2 and 2.8 (Supardan and colleagues, 2019)."], "against_photoemission": "This very pair wasn't compared. In the check's HfO₂ on GaN, the barrier for holes is 0.31 eV above the median of 2 series of measurements (whose values span 1.3 eV). This design may miss by another amount.", "quench_ps": 13.8, "partly_crystallised": false, "strongest_bragg_peak_of_the_cations": 0.265, "barriers_ev": {"electrons": 1.925, "holes": 1.105}, "r2scan_gap_at_one_k_point_ev": 2.151, "largest_force_left_ev_angstrom": 0.099, "structure_from_learned_potential": {"lattice_angstrom": [[9.567, 5.524, 0.0], [-9.567, 5.524, 0.0], [0.0, 0.0, 45.044]], "sites_fractional": [["Ga", 0.0053, 0.5017, 0.6238], ["Ga", 0.172, 0.8367, 0.6244], ["Ga", 0.9958, 0.9943, 0.622], ["Ga", 0.1689, 0.3289, 0.6232], ["Ga", 0.334, 0.6686, 0.6208], ["Ga", 0.3348, 0.1664, 0.6244], ["Ga", 0.5022, 0.5022, 0.6204], ["Ga", 0.6601, 0.8276, 0.623], ["Ga", 0.5086, 0.0054, 0.6248], ["Ga", 0.674, 0.3356, 0.6251], ["Ga", 0.8376, 0.6666, 0.6227], ["Ga", 0.8384, 0.1675, 0.6246], ["N", 0.1666, 0.6681, 0.6086], ["N", 0.3402, 0.0038, 0.6098], ["N", 0.1674, 0.1623, 0.609], ["N", 0.3322, 0.4981, 0.6082], ["N", 0.5005, 0.8374, 0.6084], ["N", 0.5039, 0.3326, 0.6101], ["N", 0.6704, 0.6669, 0.6078], ["N", 0.8289, 0.9977, 0.6093], ["N", 0.6737, 0.1709, 0.6096], ["N", 0.8375, 0.4989, 0.6094], ["N", 0.0046, 0.8324, 0.6084], ["N", 0.0037, 0.3339, 0.6094], ["Ga", 0.1659, 0.667, 0.5653], ["Ga", 0.3345, 0.0005, 0.5661], ["Ga", 0.1671, 0.166, 0.5655], ["Ga", 0.3325, 0.4993, 0.5649], ["Ga", 0.5006, 0.8348, 0.5652], ["Ga", 0.5007, 0.3323, 0.5659], ["Ga", 0.6679, 0.6673, 0.5649], ["Ga", 0.8324, 0.0001, 0.5657], ["Ga", 0.6675, 0.1672, 0.566], ["Ga", 0.8337, 0.4994, 0.5658], ["Ga", 0.001, 0.833, 0.5654], ["Ga", 0.0002, 0.3333, 0.5658], ["N", 0.0, 0.5, 0.551], ["N", 0.1667, 0.8333, 0.551], ["N", 0.0, 0.0, 0.551], ["N", 0.1667, 0.3333, 0.551], ["N", 0.3333, 0.6667, 0.551], ["N", 0.3333, 0.1667, 0.551], ["N", 0.5, 0.5, 0.551], ["N", 0.6667, 0.8333, 0.551], ["N", 0.5, 0.0, 0.551], ["N", 0.6667, 0.3333, 0.551], ["N", 0.8333, 0.6667, 0.551], ["N", 0.8333, 0.1667, 0.551], ["Ga", 0.0, 0.5, 0.5076], ["Ga", 0.1667, 0.8333, 0.5076], ["Ga", 0.0, 0.0, 0.5076], ["Ga", 0.1667, 0.3333, 0.5076], ["Ga", 0.3333, 0.6667, 0.5076], ["Ga", 0.3333, 0.1667, 0.5076], ["Ga", 0.5, 0.5, 0.5076], ["Ga", 0.6667, 0.8333, 0.5076], ["Ga", 0.5, 0.0, 0.5076], ["Ga", 0.6667, 0.3333, 0.5076], ["Ga", 0.8333, 0.6667, 0.5076], ["Ga", 0.8333, 0.1667, 0.5076], ["N", 0.1667, 0.6667, 0.4934], ["N", 0.3333, 1.0, 0.4934], ["N", 0.1667, 0.1667, 0.4934], ["N", 0.3333, 0.5, 0.4934], ["N", 0.5, 0.8333, 0.4934], ["N", 0.5, 0.3333, 0.4934], ["N", 0.6667, 0.6667, 0.4934], ["N", 0.8333, 1.0, 0.4934], ["N", 0.6667, 0.1667, 0.4934], ["N", 0.8333, 0.5, 0.4934], ["N", 0.0, 0.8333, 0.4934], ["N", 1.0, 0.3333, 0.4934], ["Ga", 0.1667, 0.6667, 0.4499], ["Ga", 0.3333, 1.0, 0.4499], ["Ga", 0.1667, 0.1667, 0.4499], ["Ga", 0.3333, 0.5, 0.4499], ["Ga", 0.5, 0.8333, 0.4499], ["Ga", 0.5, 0.3333, 0.4499], ["Ga", 0.6667, 0.6667, 0.4499], ["Ga", 0.8333, 1.0, 0.4499], ["Ga", 0.6667, 0.1667, 0.4499], ["Ga", 0.8333, 0.5, 0.4499], ["Ga", 0.0, 0.8333, 0.4499], ["Ga", 1.0, 0.3333, 0.4499], ["N", 0.0, 0.5, 0.4357], ["N", 0.1667, 0.8333, 0.4357], ["N", 0.0, 0.0, 0.4357], ["N", 0.1667, 0.3333, 0.4357], ["N", 0.3333, 0.6667, 0.4357], ["N", 0.3333, 0.1667, 0.4357], ["N", 0.5, 0.5, 0.4357], ["N", 0.6667, 0.8333, 0.4357], ["N", 0.5, 0.0, 0.4357], ["N", 0.6667, 0.3333, 0.4357], ["N", 0.8333, 0.6667, 0.4357], ["N", 0.8333, 0.1667, 0.4357], ["Ga", 0.0, 0.5, 0.3923], ["Ga", 0.1667, 0.8333, 0.3923], ["Ga", 0.0, 0.0, 0.3923], ["Ga", 0.1667, 0.3333, 0.3923], ["Ga", 0.3333, 0.6667, 0.3923], ["Ga", 0.3333, 0.1667, 0.3923], ["Ga", 0.5, 0.5, 0.3923], ["Ga", 0.6667, 0.8333, 0.3923], ["Ga", 0.5, 0.0, 0.3923], ["Ga", 0.6667, 0.3333, 0.3923], ["Ga", 0.8333, 0.6667, 0.3923], ["Ga", 0.8333, 0.1667, 0.3923], ["N", 0.1667, 0.6667, 0.378], ["N", 0.3333, 1.0, 0.378], ["N", 0.1667, 0.1667, 0.378], ["N", 0.3333, 0.5, 0.378], ["N", 0.5, 0.8333, 0.378], ["N", 0.5, 0.3333, 0.378], ["N", 0.6667, 0.6667, 0.378], ["N", 0.8333, 1.0, 0.378], ["N", 0.6667, 0.1667, 0.378], ["N", 0.8333, 0.5, 0.378], ["N", 0.0, 0.8333, 0.378], ["N", 1.0, 0.3333, 0.378], ["H", 0.3333, 1.0, 0.3554], ["H", 0.1667, 0.1667, 0.3554], ["H", 0.3333, 0.5, 0.3554], ["H", 0.5, 0.8333, 0.3554], ["H", 0.6667, 0.6667, 0.3554], ["H", 0.6667, 0.1667, 0.3554], ["H", 0.8333, 0.5, 0.3554], ["H", 0.0, 0.8333, 0.3554], ["H", 1.0, 0.3333, 0.3554], ["Ga", 0.9989, 0.4989, 0.9998], ["Ga", 0.1639, 0.8288, 0.9998], ["Ga", 0.9983, 0.9995, 0.0024], ["Ga", 0.1655, 0.3324, 0.0081], ["Ga", 0.3303, 0.669, 0.0018], ["Ga", 0.3346, 0.1691, 0.9992], ["Ga", 0.5017, 0.5049, 0.002], ["Ga", 0.6666, 0.8336, 0.9989], ["Ga", 0.499, 0.0021, 0.9973], ["Ga", 0.6666, 0.3374, 0.9999], ["Ga", 0.8326, 0.6692, 0.0], ["Ga", 0.8292, 0.1674, 0.9996], ["N", 0.1628, 0.6631, 0.0153], ["N", 0.3319, 0.9983, 0.0133], ["N", 0.1671, 0.1668, 0.0153], ["N", 0.3321, 0.5011, 0.0151], ["N", 0.5, 0.8357, 0.0135], ["N", 0.5006, 0.3369, 0.0144], ["N", 0.668, 0.6713, 0.0153], ["N", 0.8294, 0.0018, 0.0144], ["N", 0.6626, 0.1687, 0.0138], ["N", 0.8346, 0.5025, 0.0141], ["N", 0.0003, 0.8318, 0.0148], ["N", 0.9975, 0.3316, 0.0146], ["Ga", 0.1657, 0.6665, 0.058], ["Ga", 0.3338, 0.9993, 0.0568], ["Ga", 0.1672, 0.165, 0.0588], ["Ga", 0.335, 0.5018, 0.0589], ["Ga", 0.5011, 0.8351, 0.0571], ["Ga", 0.5004, 0.3334, 0.0576], ["Ga", 0.6678, 0.6684, 0.058], ["Ga", 0.8319, 0.9999, 0.0575], ["Ga", 0.6651, 0.1665, 0.0571], ["Ga", 0.8334, 0.5006, 0.0574], ["Ga", 0.0003, 0.8321, 0.0578], ["Ga", 0.9975, 0.333, 0.0585], ["N", 0.0, 0.5, 0.0719], ["N", 0.1667, 0.8333, 0.0719], ["N", 0.0, 0.0, 0.0719], ["N", 0.1667, 0.3333, 0.0719], ["N", 0.3333, 0.6667, 0.0719], ["N", 0.3333, 0.1667, 0.0719], ["N", 0.5, 0.5, 0.0719], ["N", 0.6667, 0.8333, 0.0719], ["N", 0.5, 0.0, 0.0719], ["N", 0.6667, 0.3333, 0.0719], ["N", 0.8333, 0.6667, 0.0719], ["N", 0.8333, 0.1667, 0.0719], ["Ga", 0.0, 0.5, 0.1153], ["Ga", 0.1667, 0.8333, 0.1153], ["Ga", 0.0, 0.0, 0.1153], ["Ga", 0.1667, 0.3333, 0.1153], ["Ga", 0.3333, 0.6667, 0.1153], ["Ga", 0.3333, 0.1667, 0.1153], ["Ga", 0.5, 0.5, 0.1153], ["Ga", 0.6667, 0.8333, 0.1153], ["Ga", 0.5, 0.0, 0.1153], ["Ga", 0.6667, 0.3333, 0.1153], ["Ga", 0.8333, 0.6667, 0.1153], ["Ga", 0.8333, 0.1667, 0.1153], ["N", 0.1667, 0.6667, 0.1295], ["N", 0.3333, 1.0, 0.1295], ["N", 0.1667, 0.1667, 0.1295], ["N", 0.3333, 0.5, 0.1295], ["N", 0.5, 0.8333, 0.1295], ["N", 0.5, 0.3333, 0.1295], ["N", 0.6667, 0.6667, 0.1295], ["N", 0.8333, 1.0, 0.1295], ["N", 0.6667, 0.1667, 0.1295], ["N", 0.8333, 0.5, 0.1295], ["N", 0.0, 0.8333, 0.1295], ["N", 1.0, 0.3333, 0.1295], ["Ga", 0.1667, 0.6667, 0.173], ["Ga", 0.3333, 1.0, 0.173], ["Ga", 0.1667, 0.1667, 0.173], ["Ga", 0.3333, 0.5, 0.173], ["Ga", 0.5, 0.8333, 0.173], ["Ga", 0.5, 0.3333, 0.173], ["Ga", 0.6667, 0.6667, 0.173], ["Ga", 0.8333, 1.0, 0.173], ["Ga", 0.6667, 0.1667, 0.173], ["Ga", 0.8333, 0.5, 0.173], ["Ga", 0.0, 0.8333, 0.173], ["Ga", 1.0, 0.3333, 0.173], ["N", 0.0, 0.5, 0.1872], ["N", 0.1667, 0.8333, 0.1872], ["N", 0.0, 0.0, 0.1872], ["N", 0.1667, 0.3333, 0.1872], ["N", 0.3333, 0.6667, 0.1872], ["N", 0.3333, 0.1667, 0.1872], ["N", 0.5, 0.5, 0.1872], ["N", 0.6667, 0.8333, 0.1872], ["N", 0.5, 0.0, 0.1872], ["N", 0.6667, 0.3333, 0.1872], ["N", 0.8333, 0.6667, 0.1872], ["N", 0.8333, 0.1667, 0.1872], ["Ga", 0.0, 0.5, 0.2306], ["Ga", 0.1667, 0.8333, 0.2306], ["Ga", 0.0, 0.0, 0.2306], ["Ga", 0.1667, 0.3333, 0.2306], ["Ga", 0.3333, 0.6667, 0.2306], ["Ga", 0.3333, 0.1667, 0.2306], ["Ga", 0.5, 0.5, 0.2306], ["Ga", 0.6667, 0.8333, 0.2306], ["Ga", 0.5, 0.0, 0.2306], ["Ga", 0.6667, 0.3333, 0.2306], ["Ga", 0.8333, 0.6667, 0.2306], ["Ga", 0.8333, 0.1667, 0.2306], ["N", 0.1667, 0.6667, 0.2448], ["N", 0.3333, 1.0, 0.2448], ["N", 0.1667, 0.1667, 0.2448], ["N", 0.3333, 0.5, 0.2448], ["N", 0.5, 0.8333, 0.2448], ["N", 0.5, 0.3333, 0.2448], ["N", 0.6667, 0.6667, 0.2448], ["N", 0.8333, 1.0, 0.2448], ["N", 0.6667, 0.1667, 0.2448], ["N", 0.8333, 0.5, 0.2448], ["N", 0.0, 0.8333, 0.2448], ["N", 1.0, 0.3333, 0.2448], ["H", 0.3333, 1.0, 0.2675], ["H", 0.1667, 0.1667, 0.2675], ["H", 0.3333, 0.5, 0.2675], ["H", 0.5, 0.8333, 0.2675], ["H", 0.6667, 0.6667, 0.2675], ["H", 0.6667, 0.1667, 0.2675], ["H", 0.8333, 0.5, 0.2675], ["H", 0.0, 0.8333, 0.2675], ["H", 1.0, 0.3333, 0.2675], ["O", 0.6475, 0.271, 0.8129], ["O", 0.9628, 0.5373, 0.9069], ["Hf", 0.7475, 0.4769, 0.806], ["Hf", 0.4507, 0.623, 0.6872], ["O", 0.4447, 0.8069, 0.8118], ["Hf", 0.0446, 0.6895, 0.8161], ["O", 0.67, 0.4888, 0.847], ["Y", 0.5278, 0.8672, 0.751], ["O", 0.8831, 0.2342, 0.8485], ["O", 0.2804, 0.5868, 0.9076], ["O", 0.5101, 0.0303, 0.7785], ["Y", 0.7965, 0.8027, 0.6886], ["O", 0.8775, 0.6986, 0.7971], ["O", 0.0644, 0.2334, 0.7238], ["O", 0.2271, 0.0314, 0.7239], ["O", 0.6898, 0.377, 0.9589], ["O", 0.1506, 0.2962, 0.6641], ["O", 0.7131, 0.8232, 0.7735], ["O", 0.0623, 0.9102, 0.911], ["Y", 0.0622, 0.8649, 0.7492], ["O", 0.9831, 0.9848, 0.9633], ["O", 0.0197, 0.0143, 0.7858], ["O", 0.1686, 0.8031, 0.9593], ["O", 0.3353, 0.6694, 0.6614], ["O", 0.84, 0.9961, 0.9103], ["Hf", 0.0374, 0.3499, 0.6902], ["O", 0.5127, 0.541, 0.962], ["Hf", 0.3388, 0.5965, 0.8092], ["Hf", 0.9323, 0.1164, 0.8725], ["Y", 0.4999, 0.2396, 0.8544], ["O", 0.5304, 0.8393, 0.9079], ["O", 0.353, 0.3238, 0.8498], ["O", 0.9192, 0.5135, 0.8418], ["Hf", 0.8851, 0.8591, 0.9315], ["O", 0.857, 0.1915, 0.6665], ["O", 0.9675, 0.9698, 0.662], ["O", 0.9423, 0.9376, 0.7225], ["Y", 0.3102, 0.0059, 0.9335], ["Y", 0.2054, 0.1904, 0.8099], ["O", 0.7425, 0.1816, 0.9054], ["O", 0.1137, 0.2858, 0.8865], ["O", 0.4757, 0.5078, 0.9085], ["Y", 0.3658, 0.0068, 0.6941], ["O", 0.8571, 0.1715, 0.7884], ["Hf", 0.7018, 0.1722, 0.6952], ["Hf", 0.1514, 0.6458, 0.9308], ["O", 0.4512, 0.4686, 0.7208], ["O", 0.6859, 0.3451, 0.6676], ["Hf", 0.4613, 0.6633, 0.9331], ["Y", 0.4922, 0.2219, 0.7677], ["Hf", 0.3104, 0.4276, 0.8796], ["Y", 0.3858, 0.7987, 0.8704], ["Y", 0.8874, 0.0628, 0.7521], ["O", 0.1922, 0.3835, 0.798], ["Y", 0.9854, 0.3735, 0.8105], ["Y", 0.8593, 0.5315, 0.6974], ["Hf", 0.3622, 0.941, 0.81], ["O", 0.8097, 0.1834, 0.9594], ["Y", 0.1207, 0.1025, 0.6925], ["O", 0.7669, 0.674, 0.905], ["Hf", 0.6194, 0.6278, 0.7516], ["O", 0.7375, 0.61, 0.7204], ["O", 0.5475, 0.0432, 0.6657], ["O", 0.4966, 0.0186, 0.8486], ["O", 0.6906, 0.4022, 0.903], ["O", 0.3356, 0.1715, 0.6671], ["O", 0.6084, 0.46, 0.7753], ["O", 0.8715, 0.3427, 0.7134], ["O", 0.6579, 0.8354, 0.9569], ["O", 0.315, 0.2505, 0.7678], ["O", 0.6211, 0.7832, 0.6628], ["Hf", 0.8342, 0.5708, 0.8749], ["O", 0.8098, 0.6733, 0.9592], ["O", 0.9579, 0.7639, 0.8529], ["O", 0.3709, 0.5934, 0.8526], ["O", 0.7728, 0.9608, 0.8459], ["O", 0.488, 0.4989, 0.6616], ["O", 0.5475, 0.2056, 0.7188], ["O", 0.9203, 0.4991, 0.7865], ["O", 0.1809, 0.8416, 0.7868], ["O", 0.3297, 0.0903, 0.8866], ["O", 0.5867, 0.7436, 0.7193], ["O", 0.2393, 0.8099, 0.9024], ["O", 0.3708, 0.8397, 0.7202], ["Hf", 0.1447, 0.938, 0.8713], ["Y", 0.2632, 0.3961, 0.7481], ["O", 0.2164, 0.8311, 0.8445], ["O", 0.8394, 0.6604, 0.6632], ["O", 0.2267, 0.5117, 0.7094], ["O", 0.0012, 0.482, 0.9589], ["Y", 0.1935, 0.6877, 0.6944], ["Hf", 0.647, 0.5154, 0.9334], ["Hf", 0.8231, 0.3542, 0.9304], ["O", 0.2053, 0.852, 0.6646], ["O", 0.3172, 0.6574, 0.961], ["O", 0.3592, 0.1211, 0.8153], ["O", 0.0582, 0.0467, 0.851], ["Hf", 0.6766, 0.0155, 0.9315], ["O", 0.7027, 0.0425, 0.7262], ["O", 0.0344, 0.6924, 0.7212], ["O", 0.5073, 0.0061, 0.9555], ["Y", 0.6936, 0.083, 0.822], ["Y", 0.5093, 0.3522, 0.6894], ["Y", 0.8645, 0.8719, 0.8167], ["O", 0.3385, 0.1727, 0.9598], ["O", 0.427, 0.6063, 0.7691], ["O", 0.167, 0.5997, 0.8132], ["O", 0.0225, 0.5061, 0.6663]]}, "structure_after_r2scan": {"lattice_angstrom": [[9.567, 5.524, 0.0], [-9.567, 5.524, 0.0], [0.0, 0.0, 45.044]], "sites_fractional": [["Ga", 0.0042, 0.502, 0.6233], ["Ga", 0.1715, 0.8374, 0.6237], ["Ga", 0.9952, 0.9945, 0.6219], ["Ga", 0.1677, 0.3292, 0.6228], ["Ga", 0.3332, 0.6687, 0.6203], ["Ga", 0.3337, 0.1667, 0.6242], ["Ga", 0.5014, 0.5028, 0.6203], ["Ga", 0.6595, 0.828, 0.6226], ["Ga", 0.5075, 0.0057, 0.6243], ["Ga", 0.6725, 0.3357, 0.6248], ["Ga", 0.8366, 0.6665, 0.6224], ["Ga", 0.8371, 0.168, 0.6241], ["N", 0.1659, 0.6686, 0.6083], ["N", 0.3398, 0.0047, 0.6095], ["N", 0.1666, 0.1625, 0.6088], ["N", 0.3316, 0.4983, 0.6079], ["N", 0.4998, 0.8377, 0.6081], ["N", 0.5028, 0.3331, 0.6099], ["N", 0.6697, 0.6671, 0.6076], ["N", 0.8285, 0.9982, 0.6092], ["N", 0.6728, 0.1713, 0.6093], ["N", 0.8366, 0.499, 0.6091], ["N", 0.0036, 0.8326, 0.6083], ["N", 0.003, 0.3344, 0.6091], ["Ga", 0.1658, 0.667, 0.5652], ["Ga", 0.3345, 0.0007, 0.566], ["Ga", 0.167, 0.166, 0.5655], ["Ga", 0.3324, 0.4993, 0.5649], ["Ga", 0.5005, 0.835, 0.5651], ["Ga", 0.5006, 0.3325, 0.5659], ["Ga", 0.6677, 0.6673, 0.5649], ["Ga", 0.8323, 0.0001, 0.5657], ["Ga", 0.6676, 0.1674, 0.566], ["Ga", 0.8336, 0.4995, 0.5657], ["Ga", 0.0008, 0.833, 0.5654], ["Ga", 0.0002, 0.3335, 0.5657], ["N", 0.0, 0.5, 0.551], ["N", 0.1667, 0.8333, 0.551], ["N", 0.0, 0.0, 0.551], ["N", 0.1667, 0.3333, 0.551], ["N", 0.3333, 0.6667, 0.551], ["N", 0.3333, 0.1667, 0.551], ["N", 0.5, 0.5, 0.551], ["N", 0.6667, 0.8333, 0.551], ["N", 0.5, 0.0, 0.551], ["N", 0.6667, 0.3333, 0.551], ["N", 0.8333, 0.6667, 0.551], ["N", 0.8333, 0.1667, 0.551], ["Ga", 0.0, 0.5, 0.5076], ["Ga", 0.1667, 0.8333, 0.5076], ["Ga", 0.0, 0.0, 0.5076], ["Ga", 0.1667, 0.3333, 0.5076], ["Ga", 0.3333, 0.6667, 0.5076], ["Ga", 0.3333, 0.1667, 0.5076], ["Ga", 0.5, 0.5, 0.5076], ["Ga", 0.6667, 0.8333, 0.5076], ["Ga", 0.5, 0.0, 0.5076], ["Ga", 0.6667, 0.3333, 0.5076], ["Ga", 0.8333, 0.6667, 0.5076], ["Ga", 0.8333, 0.1667, 0.5076], ["N", 0.1667, 0.6667, 0.4934], ["N", 0.3333, 1.0, 0.4934], ["N", 0.1667, 0.1667, 0.4934], ["N", 0.3333, 0.5, 0.4934], ["N", 0.5, 0.8333, 0.4934], ["N", 0.5, 0.3333, 0.4934], ["N", 0.6667, 0.6667, 0.4934], ["N", 0.8333, 1.0, 0.4934], ["N", 0.6667, 0.1667, 0.4934], ["N", 0.8333, 0.5, 0.4934], ["N", 0.0, 0.8333, 0.4934], ["N", 1.0, 0.3333, 0.4934], ["Ga", 0.1667, 0.6667, 0.4499], ["Ga", 0.3333, 1.0, 0.4499], ["Ga", 0.1667, 0.1667, 0.4499], ["Ga", 0.3333, 0.5, 0.4499], ["Ga", 0.5, 0.8333, 0.4499], ["Ga", 0.5, 0.3333, 0.4499], ["Ga", 0.6667, 0.6667, 0.4499], ["Ga", 0.8333, 1.0, 0.4499], ["Ga", 0.6667, 0.1667, 0.4499], ["Ga", 0.8333, 0.5, 0.4499], ["Ga", 0.0, 0.8333, 0.4499], ["Ga", 1.0, 0.3333, 0.4499], ["N", 0.0, 0.5, 0.4357], ["N", 0.1667, 0.8333, 0.4357], ["N", 0.0, 0.0, 0.4357], ["N", 0.1667, 0.3333, 0.4357], ["N", 0.3333, 0.6667, 0.4357], ["N", 0.3333, 0.1667, 0.4357], ["N", 0.5, 0.5, 0.4357], ["N", 0.6667, 0.8333, 0.4357], ["N", 0.5, 0.0, 0.4357], ["N", 0.6667, 0.3333, 0.4357], ["N", 0.8333, 0.6667, 0.4357], ["N", 0.8333, 0.1667, 0.4357], ["Ga", 0.0, 0.5, 0.3923], ["Ga", 0.1667, 0.8333, 0.3923], ["Ga", 0.0, 0.0, 0.3923], ["Ga", 0.1667, 0.3333, 0.3923], ["Ga", 0.3333, 0.6667, 0.3923], ["Ga", 0.3333, 0.1667, 0.3923], ["Ga", 0.5, 0.5, 0.3923], ["Ga", 0.6667, 0.8333, 0.3923], ["Ga", 0.5, 0.0, 0.3923], ["Ga", 0.6667, 0.3333, 0.3923], ["Ga", 0.8333, 0.6667, 0.3923], ["Ga", 0.8333, 0.1667, 0.3923], ["N", 0.1667, 0.6667, 0.378], ["N", 0.3333, 1.0, 0.378], ["N", 0.1667, 0.1667, 0.378], ["N", 0.3333, 0.5, 0.378], ["N", 0.5, 0.8333, 0.378], ["N", 0.5, 0.3333, 0.378], ["N", 0.6667, 0.6667, 0.378], ["N", 0.8333, 1.0, 0.378], ["N", 0.6667, 0.1667, 0.378], ["N", 0.8333, 0.5, 0.378], ["N", 0.0, 0.8333, 0.378], ["N", 1.0, 0.3333, 0.378], ["H", 0.3333, 1.0, 0.3554], ["H", 0.1667, 0.1667, 0.3554], ["H", 0.3333, 0.5, 0.3554], ["H", 0.5, 0.8333, 0.3554], ["H", 0.6667, 0.6667, 0.3554], ["H", 0.6667, 0.1667, 0.3554], ["H", 0.8333, 0.5, 0.3554], ["H", 0.0, 0.8333, 0.3554], ["H", 1.0, 0.3333, 0.3554], ["Ga", 0.9982, 0.4974, 0.9994], ["Ga", 0.1629, 0.8272, 0.9992], ["Ga", 0.9975, 0.9975, 0.0014], ["Ga", 0.1651, 0.3317, 0.0075], ["Ga", 0.3301, 0.6683, 0.0012], ["Ga", 0.3344, 0.1681, 0.998], ["Ga", 0.5012, 0.5039, 0.0017], ["Ga", 0.6658, 0.8322, 0.9988], ["Ga", 0.4985, 0.0011, 0.9962], ["Ga", 0.6667, 0.3357, 0.9995], ["Ga", 0.8313, 0.6668, 0.9997], ["Ga", 0.8282, 0.1657, 0.9993], ["N", 0.1624, 0.6619, 0.0149], ["N", 0.3316, 0.9974, 0.0127], ["N", 0.1666, 0.1655, 0.0146], ["N", 0.3319, 0.5007, 0.0149], ["N", 0.4997, 0.8353, 0.0131], ["N", 0.5003, 0.3358, 0.0139], ["N", 0.6675, 0.6702, 0.0151], ["N", 0.8295, 0.0006, 0.014], ["N", 0.662, 0.167, 0.0135], ["N", 0.8342, 0.501, 0.014], ["N", 0.9993, 0.8302, 0.0145], ["N", 0.9966, 0.3302, 0.0144], ["Ga", 0.1657, 0.6664, 0.0577], ["Ga", 0.3337, 0.9992, 0.0563], ["Ga", 0.1672, 0.1647, 0.0583], ["Ga", 0.3348, 0.5018, 0.0587], ["Ga", 0.501, 0.8351, 0.0568], ["Ga", 0.5003, 0.3331, 0.0572], ["Ga", 0.6678, 0.6683, 0.0578], ["Ga", 0.8321, 0.9998, 0.0572], ["Ga", 0.6648, 0.1661, 0.0569], ["Ga", 0.8333, 0.5005, 0.0572], ["Ga", 0.0001, 0.832, 0.0575], ["Ga", 0.9975, 0.3329, 0.0583], ["N", 0.0, 0.5, 0.0719], ["N", 0.1667, 0.8333, 0.0719], ["N", 0.0, 0.0, 0.0719], ["N", 0.1667, 0.3333, 0.0719], ["N", 0.3333, 0.6667, 0.0719], ["N", 0.3333, 0.1667, 0.0719], ["N", 0.5, 0.5, 0.0719], ["N", 0.6667, 0.8333, 0.0719], ["N", 0.5, 0.0, 0.0719], ["N", 0.6667, 0.3333, 0.0719], ["N", 0.8333, 0.6667, 0.0719], ["N", 0.8333, 0.1667, 0.0719], ["Ga", 0.0, 0.5, 0.1153], ["Ga", 0.1667, 0.8333, 0.1153], ["Ga", 0.0, 0.0, 0.1153], ["Ga", 0.1667, 0.3333, 0.1153], ["Ga", 0.3333, 0.6667, 0.1153], ["Ga", 0.3333, 0.1667, 0.1153], ["Ga", 0.5, 0.5, 0.1153], ["Ga", 0.6667, 0.8333, 0.1153], ["Ga", 0.5, 0.0, 0.1153], ["Ga", 0.6667, 0.3333, 0.1153], ["Ga", 0.8333, 0.6667, 0.1153], ["Ga", 0.8333, 0.1667, 0.1153], ["N", 0.1667, 0.6667, 0.1295], ["N", 0.3333, 1.0, 0.1295], ["N", 0.1667, 0.1667, 0.1295], ["N", 0.3333, 0.5, 0.1295], ["N", 0.5, 0.8333, 0.1295], ["N", 0.5, 0.3333, 0.1295], ["N", 0.6667, 0.6667, 0.1295], ["N", 0.8333, 1.0, 0.1295], ["N", 0.6667, 0.1667, 0.1295], ["N", 0.8333, 0.5, 0.1295], ["N", 0.0, 0.8333, 0.1295], ["N", 1.0, 0.3333, 0.1295], ["Ga", 0.1667, 0.6667, 0.173], ["Ga", 0.3333, 1.0, 0.173], ["Ga", 0.1667, 0.1667, 0.173], ["Ga", 0.3333, 0.5, 0.173], ["Ga", 0.5, 0.8333, 0.173], ["Ga", 0.5, 0.3333, 0.173], ["Ga", 0.6667, 0.6667, 0.173], ["Ga", 0.8333, 1.0, 0.173], ["Ga", 0.6667, 0.1667, 0.173], ["Ga", 0.8333, 0.5, 0.173], ["Ga", 0.0, 0.8333, 0.173], ["Ga", 1.0, 0.3333, 0.173], ["N", 0.0, 0.5, 0.1872], ["N", 0.1667, 0.8333, 0.1872], ["N", 0.0, 0.0, 0.1872], ["N", 0.1667, 0.3333, 0.1872], ["N", 0.3333, 0.6667, 0.1872], ["N", 0.3333, 0.1667, 0.1872], ["N", 0.5, 0.5, 0.1872], ["N", 0.6667, 0.8333, 0.1872], ["N", 0.5, 0.0, 0.1872], ["N", 0.6667, 0.3333, 0.1872], ["N", 0.8333, 0.6667, 0.1872], ["N", 0.8333, 0.1667, 0.1872], ["Ga", 0.0, 0.5, 0.2306], ["Ga", 0.1667, 0.8333, 0.2306], ["Ga", 0.0, 0.0, 0.2306], ["Ga", 0.1667, 0.3333, 0.2306], ["Ga", 0.3333, 0.6667, 0.2306], ["Ga", 0.3333, 0.1667, 0.2306], ["Ga", 0.5, 0.5, 0.2306], ["Ga", 0.6667, 0.8333, 0.2306], ["Ga", 0.5, 0.0, 0.2306], ["Ga", 0.6667, 0.3333, 0.2306], ["Ga", 0.8333, 0.6667, 0.2306], ["Ga", 0.8333, 0.1667, 0.2306], ["N", 0.1667, 0.6667, 0.2448], ["N", 0.3333, 1.0, 0.2448], ["N", 0.1667, 0.1667, 0.2448], ["N", 0.3333, 0.5, 0.2448], ["N", 0.5, 0.8333, 0.2448], ["N", 0.5, 0.3333, 0.2448], ["N", 0.6667, 0.6667, 0.2448], ["N", 0.8333, 1.0, 0.2448], ["N", 0.6667, 0.1667, 0.2448], ["N", 0.8333, 0.5, 0.2448], ["N", 0.0, 0.8333, 0.2448], ["N", 1.0, 0.3333, 0.2448], ["H", 0.3333, 1.0, 0.2675], ["H", 0.1667, 0.1667, 0.2675], ["H", 0.3333, 0.5, 0.2675], ["H", 0.5, 0.8333, 0.2675], ["H", 0.6667, 0.6667, 0.2675], ["H", 0.6667, 0.1667, 0.2675], ["H", 0.8333, 0.5, 0.2675], ["H", 0.0, 0.8333, 0.2675], ["H", 1.0, 0.3333, 0.2675], ["O", 0.6339, 0.2672, 0.8099], ["O", 0.961, 0.5292, 0.906], ["Hf", 0.737, 0.4748, 0.8052], ["Hf", 0.446, 0.6235, 0.6868], ["O", 0.433, 0.8048, 0.8134], ["Hf", 0.034, 0.6878, 0.8158], ["O", 0.6599, 0.479, 0.8471], ["Y", 0.5218, 0.8653, 0.7502], ["O", 0.8651, 0.234, 0.846], ["O", 0.2723, 0.5707, 0.9083], ["O", 0.4946, 0.0228, 0.7772], ["Y", 0.7927, 0.8009, 0.6883], ["O", 0.8655, 0.6974, 0.797], ["O", 0.0584, 0.2323, 0.7231], ["O", 0.2218, 0.028, 0.7237], ["O", 0.6884, 0.3676, 0.9584], ["O", 0.1451, 0.295, 0.6634], ["O", 0.7061, 0.8248, 0.7727], ["O", 0.0554, 0.8962, 0.9103], ["Y", 0.0534, 0.8627, 0.749], ["O", 0.9814, 0.9766, 0.9623], ["O", 0.0111, 0.0109, 0.7849], ["O", 0.1627, 0.797, 0.9588], ["O", 0.3299, 0.6665, 0.6606], ["O", 0.8295, 0.9756, 0.9095], ["Hf", 0.0323, 0.349, 0.6897], ["O", 0.5086, 0.5343, 0.9614], ["Hf", 0.3284, 0.5943, 0.8093], ["Hf", 0.905, 0.1199, 0.8735], ["Y", 0.4867, 0.2351, 0.853], ["O", 0.5266, 0.8306, 0.9071], ["O", 0.3397, 0.3187, 0.8487], ["O", 0.9086, 0.5086, 0.8406], ["Hf", 0.8791, 0.8466, 0.9312], ["O", 0.8517, 0.1914, 0.6656], ["O", 0.9658, 0.9685, 0.6617], ["O", 0.9381, 0.9378, 0.7217], ["Y", 0.2987, 0.9974, 0.9318], ["Y", 0.1932, 0.1892, 0.8092], ["O", 0.7683, 0.174, 0.9034], ["O", 0.0979, 0.2804, 0.8837], ["O", 0.4668, 0.4938, 0.9078], ["Y", 0.3618, 0.0067, 0.6939], ["O", 0.8475, 0.1707, 0.7866], ["Hf", 0.6964, 0.1712, 0.6949], ["Hf", 0.1492, 0.6399, 0.9303], ["O", 0.4435, 0.4698, 0.7201], ["O", 0.6806, 0.3449, 0.6669], ["Hf", 0.4552, 0.6527, 0.9322], ["Y", 0.4802, 0.2185, 0.7672], ["Hf", 0.2979, 0.42, 0.8793], ["Y", 0.3862, 0.8015, 0.869], ["Y", 0.881, 0.0605, 0.7514], ["O", 0.1829, 0.3834, 0.7969], ["Y", 0.9753, 0.3725, 0.809], ["Y", 0.8532, 0.5302, 0.6974], ["Hf", 0.3494, 0.9379, 0.8095], ["O", 0.8068, 0.1749, 0.9589], ["Y", 0.117, 0.1021, 0.6927], ["O", 0.7571, 0.6603, 0.905], ["Hf", 0.6124, 0.6279, 0.7514], ["O", 0.7284, 0.6066, 0.7199], ["O", 0.5429, 0.0436, 0.6649], ["O", 0.4882, 0.0217, 0.8477], ["O", 0.6882, 0.3886, 0.9028], ["O", 0.333, 0.1724, 0.6667], ["O", 0.5981, 0.459, 0.7745], ["O", 0.8659, 0.3419, 0.7124], ["O", 0.6564, 0.8308, 0.9567], ["O", 0.3042, 0.25, 0.7668], ["O", 0.6182, 0.7822, 0.6621], ["Hf", 0.8259, 0.5609, 0.8746], ["O", 0.8033, 0.6621, 0.959], ["O", 0.9451, 0.7571, 0.8529], ["O", 0.359, 0.5869, 0.8525], ["O", 0.7591, 0.9628, 0.8453], ["O", 0.4831, 0.4988, 0.6612], ["O", 0.5422, 0.2047, 0.7181], ["O", 0.91, 0.4994, 0.7853], ["O", 0.17, 0.8346, 0.786], ["O", 0.3164, 0.0847, 0.8854], ["O", 0.5833, 0.7436, 0.7186], ["O", 0.2445, 0.8024, 0.9027], ["O", 0.3698, 0.8371, 0.718], ["Hf", 0.128, 0.9386, 0.8697], ["Y", 0.2557, 0.3984, 0.7478], ["O", 0.2043, 0.8321, 0.8442], ["O", 0.8332, 0.6576, 0.6627], ["O", 0.2196, 0.5107, 0.7085], ["O", 0.9977, 0.4748, 0.9586], ["Y", 0.188, 0.6874, 0.6936], ["Hf", 0.6392, 0.5015, 0.9332], ["Hf", 0.8251, 0.3467, 0.9299], ["O", 0.2029, 0.8531, 0.6638], ["O", 0.3163, 0.6549, 0.9605], ["O", 0.3464, 0.1177, 0.8136], ["O", 0.041, 0.0418, 0.8496], ["Hf", 0.6744, 0.0024, 0.9313], ["O", 0.6965, 0.0392, 0.725], ["O", 0.029, 0.6947, 0.7199], ["O", 0.5062, 0.0021, 0.9543], ["Y", 0.6813, 0.0815, 0.8196], ["Y", 0.5057, 0.3537, 0.6895], ["Y", 0.8566, 0.8744, 0.8171], ["O", 0.3367, 0.1684, 0.9586], ["O", 0.4207, 0.6099, 0.7689], ["O", 0.1575, 0.5986, 0.8125], ["O", 0.0176, 0.5057, 0.6655]]}, "definitions": "The barrier for holes is the channel's valence edge less the insulator's, and that for electrons is the insulator's conduction edge less the channel's. By our own rule, the glass's valence edge passes over one filled level for every 20 anions, which in oxides usually puts it 0.2 to 0.7 eV under the highest, and with nitrogen can put it further. Its conduction edge passes over up to as many empty levels that are spread over fewer than ten atoms.", "run_times": ["r²SCAN and HSE06 on the channel's crystal (4 atoms): 11 s on 16 vCPUs (Intel Xeon).", "melt, quench and vibrations of the glass with PET-MAD, 6 runs (99 atoms): 831 to 927 s each on 4 vCPUs (Intel Xeon).", "r²SCAN relaxation of the glass in the DFT code, 6 runs (99 atoms): 112 to 301 s each on 16 vCPUs (AMD EPYC, Intel Xeon).", "levels of the glass in the DFT code, once with HSE06 and twice with dielectric-dependent PBE0, 6 runs (99 atoms): 342 to 863 s each on 16 vCPUs (AMD EPYC, Intel Xeon).", "melt and quench of the insulator on the channel with PET-MAD, 10 runs (276 atoms): 702 to 2,111 s each on 16 vCPUs (AMD EPYC, Intel Xeon).", "r²SCAN relaxation of the stack in the DFT code, 10 runs (366 atoms): 474 to 1,576 s each on 16 vCPUs (AMD EPYC, Intel Xeon)."]}